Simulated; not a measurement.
{"step": "CH2CH* → C2H2* + H*", "face": "PtSi(011)", "about": "Part of a network of reactions for the thermal atomic layer deposition of PtSi on itself. The slab was cut from the crystal at rev-vdW-DF2's lattice (a = 5.657, b = 3.626, c = 5.967 Å), and is 8.2 Å thick, with its lowest 50% of atoms held and Si outermost. In rev-vdW-DF2 it had the lowest surface energy of 37 endings of 9 low-index faces that aren't polar, each in its smallest cell, at chemical potentials midway between those of the film's equilibria with its two neighbouring solids. In rev-vdW-DF2's tests of this slab with Cl, CO and an adatom, a finer k-mesh than the energies' moved an energy of adsorption by up to 0.02 eV (1.4%), and more held layers by 0.11 eV (9.7%), where the percentages are of those energies' mean size.", "method": "Plane-wave PAW DFT in our DFT code. rev-vdW-DF2 made the structures and vibrations, from starts that learned potentials proposed, and r²SCAN+rVV10, optB88-vdW and RPBE are single points on those structures. optB88-vdW is close kin to rev-vdW-DF2, so their agreement shows little, and RPBE has no dispersion, so it binds large fragments too weakly. A star marks what is adsorbed. Each fragment is alone in its cell on a clean face, where a film that grows is crowded and rough. Energies are electronic, with no zero-point energy unless they say so. The slab is Pt48Si48, with its lowest 48 atoms held, in a cell of 1.58 nm² by 25 Å, with a dipole correction. Its k-mesh is 2×2 shifted for structures and 2×2 shifted for energies, which are extrapolated from a Gaussian smearing of 0.2 eV. Each energy had a search for lower electronic states. rev-vdW-DF2's also tested for a magnet, and the other methods have spin only where it found one. Wavenumbers are with the slab held still, so by the reduced mass the stretch of a bond to one of its atoms is too low, by up to about half where that atom is much the lighter. Reactants and products are each at their lowest found, and apart, from runs that aren't among those timed here. Atoms count as bonded within 1.22 times the sum of their covalent radii plus 0.1 Å, and hollows of different stacking aren't told apart.", "search": "The learned potential PET-MAD began 18 scans and 40 guesses with the bonds half made, and refined the lowest, which it also tried at 24 other places. Another learned potential climbed from 32 copies of the lowest tops. DFT tried 4 of the lowest paths, and a lower one may exist. Moves between sites and conformers are taken to be faster than the step. One calculator jumped between all these structures, which is the likely cause of any warning on its trajectory's energy.", "known_errors": ["Against 15 barriers of small molecules on Ru, Rh, Ir and NiAl, derived from measurements (three are those of functionals that match molecular beams, one of them RPBE), the mean absolute error was 0.41 eV (46% of the mean size) in rev-vdW-DF2, 0.50 (55%) in r²SCAN+rVV10, 0.35 (39%) in optB88-vdW and 0.16 (18%) in RPBE. On average rev-vdW-DF2 put the 7 from the gas 0.56 eV (77%) too low, the 5 splittings on the surface 0.29 eV (31%) too low and the 3 recombinations 0.28 eV (22%) too high. In rev-vdW-DF2, 29 differences between them of over 0.2 eV (0.87 on average) were 58% off, and 86% had the right sign. So rev-vdW-DF2 missed our pass mark (0.2 eV and 25%, with differences under 50% off and 85% right in sign). RPBE met it. Trends between faces are barely tested. No measured case had a halogen, a precursor or a large ligand, or was on Mo or a silicide.", "A random 162 steps were searched again on PET-MAD alone, about three times as hard and from another seed. In rev-vdW-DF2 its top was over 0.1 eV lower (about 14% of a typical barrier) in 24, and that much higher in 11. Only 10 of the lower ones were converged saddles that lead to the products, and those were at most 0.5 eV lower.", "As a test of the program alone, VASP made r²SCAN+rVV10 single points on the same structures for 1099 steps of smaller fragments without spin. Its barriers differed from our DFT code's by a mean 0.004 eV (0.6% of their mean size), and by at most 0.03."], "outcome": "The top is a saddle that was converged on DFT's forces, with a negative curvature along its mode. DFT relaxations from its two sides gave the structures before and after it. Those could stop at 0.05 eV/Å, so either may be a shelf and no true minimum.", "top_above_the_reactants_eV": {"rev-vdW-DF2": 1.46, "r²SCAN+rVV10": 1.48, "optB88-vdW": 1.58, "RPBE": 1.65, "range": "0.19 eV, 12% of their mean size (0.12 eV without RPBE)"}, "reaction_energy_eV": {"rev-vdW-DF2": -0.04, "r²SCAN+rVV10": -0.2, "optB88-vdW": 0.0, "RPBE": 0.0, "range": "0.20 eV, of values near zero (0.20 eV without RPBE)", "signs": "too near zero to tell"}, "rates": {"about": "By transition-state theory, at kT/h over the highest in free energy of the top and the two sides, with no tunnelling, diffusion or count of equivalent paths. Where two fragments meet, a constant is per site, and is to be multiplied by both coverages. The adsorbate's atoms vibrate harmonically on a rigid slab, with imaginary modes and those under 50 cm⁻¹ raised to that, which understates the entropy of what is loosely bound.", "°C": [200, 300, 400], "forward": {"rev-vdW-DF2_zero_point_change_to_the_top_eV": -0.16, "rev-vdW-DF2_prefactor_over_the_top_at_300_°C_per_s": "6.1e+11", "log10_rate_constant_per_s": {"rev-vdW-DF2": [-2.0, 0.4, 2.1], "r²SCAN+rVV10": [-2.3, 0.2, 1.9], "optB88-vdW": [-3.3, -0.7, 1.2], "RPBE": [-4.1, -1.3, 0.7], "range": [2.1, 1.7, 1.4], "range_without_RPBE": [1.3, 1.1, 0.9]}}, "backward": {"rev-vdW-DF2_zero_point_change_to_the_top_eV": -0.07, "rev-vdW-DF2_prefactor_over_the_top_at_300_°C_per_s": "6.2e+12", "log10_rate_constant_per_s": {"rev-vdW-DF2": [-2.4, 0.3, 2.2], "r²SCAN+rVV10": [-4.4, -1.4, 0.8], "optB88-vdW": [-3.4, -0.5, 1.5], "RPBE": [-4.1, -1.1, 1.0], "range": [2.0, 1.7, 1.4], "range_without_RPBE": [2.0, 1.7, 1.4]}}}, "in_rev-vdW-DF2": {"apart": {"CH2CH*": "C to 1 Si", "C2H2*": "C to 1 Si (×2)", "H*": "H to 1 Si"}, "along_the_path": {"before": {"eV_against_the_top_on_the_structures_mesh": -1.41, "parting_C3–H5_Å": 1.09, "bonded": "C to 1 Si"}, "top": {"eV_against_the_top_on_the_structures_mesh": 0.0, "parting_C3–H5_Å": 1.39, "bonded": "C to 1 Si; C to 1 Pt; H to 1 Si"}, "after": {"eV_against_the_top_on_the_structures_mesh": -0.95, "parting_C3–H5_Å": 3.03, "bonded": "C to 1 Si; C to 1 Pt; H to 1 Si"}}, "at_the_top": {"bonds_to_the_slab_Å": {"C1–Si(s)": [1.83], "C3–Pt(s)": [2.22], "H5–Si(s)": [1.69]}, "own_bonds_Å": {"C1–H2": 1.09, "C1–C3": 1.39, "C3–H4": 1.1, "C3–H5": 1.39}, "bader_charge_e": -1.03, "bader_charges_e": {"C1": -0.77, "H2": 0.06, "C3": -0.18, "H4": 0.06, "H5": -0.2}, "work_function_eV": {"clean": 5.07, "with_it": 4.87}, "d_band_centre_of_the_bonded_atoms_when_clean_eV": -3.52, "largest_move_of_a_slab_atom_Å": 0.08, "wavenumbers_cm-1": "901i 178 239 326 433 621 652 814 936 1055 1155 1257 1441 2995 3042", "structure_Å": "C1 0.00 0.00 1.53; H2 0.41 0.34 2.49; C3 -0.43 -1.30 1.27; H4 -0.14 -2.15 1.89; H5 -1.81 -1.43 1.42; Si(s) -0.24 0.91 -0.04; Pt(s) -0.44 -1.48 -0.95; Si(s) -2.72 -1.62 0.00"}}, "run_times": ["a search for a fragment's poses with the learned potential PET-MAD (101 atoms): 261 s on 16 vCPUs (AMD EPYC).", "a search for a step's saddles with the learned potential PET-MAD (101 atoms): 1,188 s on 16 vCPUs (AMD EPYC).", "rev-vdW-DF2 search for a saddle and its ends in our DFT code, with the learned potential PET-MAD choosing the steps, 2 runs (101 atoms): 729 to 993 s each on 16 vCPUs (AMD EPYC).", "rev-vdW-DF2 relaxation of a slab in our DFT code (96 atoms): 43 s on 16 vCPUs (AMD EPYC).", "rev-vdW-DF2 single point on a slab in our DFT code, with a search for lower electronic states, 3 runs (96 to 101 atoms): 25 to 342 s each on 16 vCPUs (AMD EPYC).", "r²SCAN+rVV10 single point on a slab in our DFT code, with a search for lower electronic states, 2 runs (96 to 101 atoms): 137 to 515 s each on 16 vCPUs (AMD EPYC, Intel Xeon).", "optB88-vdW single point on a slab in our DFT code, with a search for lower electronic states, 2 runs (96 to 101 atoms): 42 to 44 s each on 16 vCPUs (AMD EPYC).", "RPBE single point on a slab in our DFT code, with a search for lower electronic states, 2 runs (96 to 101 atoms): 25 to 28 s each on 16 vCPUs (AMD EPYC).", "searches for saddles and their ends with a learned potential, and not DFT (101 atoms): 7 s on one shared H100.", "rev-vdW-DF2 force constants of an adsorbate by finite differences in our DFT code (101 atoms): 548 s on 16 vCPUs (AMD EPYC)."]}